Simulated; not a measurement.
{"formula": "K3SnGe2Br9", "space_group": "P-3m1", "property": "spin–orbit splittings at the band edges", "method": {"name": "r²SCAN with spin–orbit coupling", "program": "dft", "known_error": "In our tests on 11 semiconductors with no atom heavier than tellurium, r²SCAN's split-off energies were typically 5% under the measured ones (in Carrier and Wei, arXiv:cond-mat/0403409), while its gaps are usually too narrow, and its spin splittings have had only one test against measurement (Sakano et al., arXiv:1205.3005)."}, "notes": ["The bands, and so the gap, were made self-consistent with spin–orbit coupling, with no atom moved.", "The crystal has an inversion, which with time reversal keeps every level twofold, so no band's spins are split.", "The remaining notes are on the crystal's structure and ground state.", "The ground state's two gaps alone don't show whether spin–orbit coupling has inverted the bands.", "With spin–orbit coupling a gap in r²SCAN+rVV10 is usually too narrow, unless the bands are inverted, so it needn't be nearer the real one than the gap without."], "caution": "The crystal's structure or ground state is in some doubt; see the notes after the results.", "structure": {"cell": {"a": 7.777, "c": 9.783}, "sites": [["K", "1a", 0, 0, 0], ["K", "2d", "1/3", "2/3", 0.2798], ["Sn", "1b", 0, 0, 0.5], ["Ge", "2d", "1/3", "2/3", 0.8344], ["Br", "3e", 0.5, 0, 0], ["Br", "6i", 0.1685, 0.8315, 0.679]], "relaxed_in": "r²SCAN+rVV10", "starting_structure": "a calculated one from the Alexandria database"}, "values": {"r²SCAN_gap_without_the_coupling_eV": 0.47, "r²SCAN_gap_with_the_coupling_eV": 0.25, "valence_top_at": "A", "conduction_bottom_at": "A", "valence_spin_splitting_meV": 0, "valence_spin_splitting_coefficient_α_eV_Å": 0, "conduction_split_off_energy_eV": 0.32, "conduction_spin_splitting_meV": 0, "conduction_spin_splitting_coefficient_α_eV_Å": 0}, "ground_state": {"method": "r²SCAN+rVV10", "program": "dft", "energy_above_hull_meV_per_atom": 71, "magnetic_order": "none"}, "notes_on_the_results": {"notes": ["Without the coupling, the conduction edge at A has three levels within 32 meV. With it, the second pair of levels there lies 308 meV higher than the first, and the third 326 meV higher. That fits one threefold level which the crystal field has split, with a split-off energy of 316 meV, though the levels' orbitals weren't examined.", "Without the coupling, the valence edge isn't a threefold level that lies clear of the other bands, so it gets no split-off energy.", "The remaining notes are on the crystal's structure and ground state.", "In r²SCAN+rVV10, a gap as narrow as this crystal's is often half the real one, or less."]}, "run_times": {"this_property": ["r²SCAN single point, 2 runs (15 atoms): 13 s (18 k-points) and 20 s (100 k-points) on 4 vCPUs (Intel Xeon).", "r²SCAN single point with band energies (15 atoms, 4×4×4 k-mesh, bands at 38 k-points): 12 s on 16 vCPUs (Intel Xeon).", "r²SCAN single point with band energies (15 atoms, 4×4×4 k-mesh, bands at 3 k-points): 16 s on 4 vCPUs (Intel Xeon).", "r²SCAN+SOC single point with band energies (15 atoms, 36 k-points, with a search for the band edges over many further k-points): 22 s on 16 vCPUs (Intel Xeon).", "Together these used 12 vCPU-minutes."]}}